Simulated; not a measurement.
{"formula": "Pa2O2Cl5", "space_group": "Cmmm", "property": "magnetic ordering temperature, exchange couplings and magnons", "method": {"name": "r²SCAN+rVV10 fit to collinear orders' energies, with a classical Monte Carlo", "program": "The DFT code and UppASD 6.0.2", "known_error": "Our tests had too few crystals with such spins to give its error."}, "notes": ["These values belong to the calculated collinear order, which may well not be the real one, and another order would have others.", "The couplings are from the energies of collinear orders, with the relaxed crystal held. 16 runs were made, in cells of up to 18 atoms. The k-meshes have 40 to 105 points. The order's distortion, which is averaged out of the structure, is left out of these runs too. It lowers the calculated order, so the model can understate that order's stability and its ordering temperature.", "The Curie–Weiss temperature is much rougher than an ordering temperature, and can have the wrong sign where couplings compete.", "With the same couplings, quantum spins S would have mean-field and Curie–Weiss temperatures (S + 1)/S times as large as these classical ones.", "The remaining notes are on the crystal's structure and ground state.", "Few compounds of Pa have been made, so a missing competing phase is likelier than usual.", "A partly filled 5f shell has several states in r²SCAN, and a calculation can end in one that is up to 0.1 eV per atom above the lowest, with another gap and another ranking of the magnetic orders.", "r²SCAN puts the filled 5f levels of protactinium too high and the empty ones too low, so the real gap may be much wider than r²SCAN's, as it was by 1.5 to 2 eV in our tests of three dioxides.", "With spin–orbit coupling a gap in r²SCAN+rVV10 is usually too narrow, so it needn't be nearer the real one than the gap without.", "r²SCAN+rVV10 can choose the wrong magnetic order, or give one to a crystal that really has none."], "caution": "Some of these results are doubtful; see the notes after them.", "values": {"neel_temperature_K": null}, "structure": {"cell": {"a": 8.524, "b": 13.844, "c": 4.14}, "sites": [["Pa", "4i", 0, 0.1996, 0], ["O", "4j", 0, 0.1996, 0.5], ["Cl", "2a", 0, 0, 0], ["Cl", "8p", 0.1897, 0.3614, 0]], "relaxed_in": "r²SCAN+rVV10", "starting_structure": "a guess, made by putting other elements into another crystal's structure, and relaxing or resizing it with learned potentials"}, "ground_state": {"method": "r²SCAN+rVV10", "program": "dft", "energy_above_hull_meV_per_atom": 17, "magnetic_order": "antiferromagnetic"}, "notes_on_the_results": {"notes": ["The fit is too poor for any of the figures below to be given as a value. Such a misfit comes from couplings of more than two spins, from orbitals that are filled differently in different orders, or from longer couplings than could be fitted.", "They are fitted to E = −Σ J e·e over pairs of unit vectors, so a positive J favours parallel spins. There are 7 couplings, out to 8.3 Å, which take in those of longer bonds. Of the couplings, 5 are too small to tell from none, and taken as none. The fit has no separate term for one bond within that reach, at 8.28 Å, so its coupling is either missing or taken in by others. The fit misses the energies by 4.7 meV per spin, where those energies span 25 meV per spin. The spins are Pa 0.5 μB, by the orders' net moments. Spin–orbit coupling is left out, and the functional describes the f moments of Pa badly, so what follows may be far from the truth.", "The chief couplings in meV, each with the first atom's number of such neighbours and how their spins lie: Pa–Pa +5.30 (2 at 4.48 Å, half opposed), +5.94 (1 at 8.32 Å, opposed).", "All of one atom's couplings add up to: Pa −5.94 meV. In such a sum each counts as positive where it favours this order. In the model, parallel spins lie 11 meV per spin below this order, with the structure held.", "Cooled in UppASD, the model ends in another collinear order, 11 meV per spin below this order. In that state the Pa–Pa pairs at 4.48 Å that are opposed in this order have a mean cosine of +1.00, and the Pa–Pa pairs at 8.32 Å that are opposed in this order have a mean cosine of +1.00.", "In a classical Monte Carlo (UppASD) the cooled state orders at 22 K, against 64 K in mean field. That state isn't the collinear order that was calculated. In one direction its order has next to no stiffness, since its layers or chains are hardly coupled or since couplings cancel, and a lone layer or chain of such spins never quite orders. So the Monte Carlo's figure is only an estimate: the temperature at which the order spreads across the finite sample that was simulated, or across one of its layers. Whether and where the real crystal orders would depend on its anisotropy and on quantum fluctuations, which are left out. The Curie–Weiss temperature is +64 K for these classical spins.", "The remaining notes are on the crystal's structure and ground state.", "The ground state's moments on protactinium are the spins alone, without the orbital moments that spin–orbit coupling brings. The real moments on protactinium, and their order, may be quite different, or they may vanish.", "In its magnetic order, a distortion shifts atoms by up to 0.01 Å, which is averaged out in the structure that is given."]}, "run_times": {"this_property": ["r²SCAN+rVV10 single point, 14 runs (18 atoms, spin-polarised): from 8 s to 20 s (both of those: 48 k-points) on 16 vCPUs, summing to 3.1 min.", "r²SCAN+rVV10 single point, 2 runs (9 atoms, 105 k-points, spin-polarised): 16 to 23 s each on 4 vCPUs (Intel Xeon).", "UppASD, classical Heisenberg Monte Carlo temperature scan with the model's ground state (4 spins and 6 couplings per cell, supercells of some thousands of spins): 31 s on 16 vCPUs (AMD EPYC).", "Together these used 60 vCPU-minutes."]}}